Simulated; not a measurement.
{"formula": "Na2CdPdF6", "space_group": "P2_1/c", "property": "Bader charges", "method": {"name": "r²SCAN, with Bader's analysis of the density", "program": "our DFT code", "known_error": "In our tests on over 100 crystals, our DFT code's and VASP's mean charges of an element differed by 0.01 e in the median, and by about 0.3 e at most, in perchlorates, where our DFT code's match a calculation with all the electrons."}, "notes": ["Sites are numbered by element in the order of the structure's list, and are given only where an element's atoms differ by 0.05 e or more.", "A Bader charge is not an oxidation state: in a salt it's usually smaller, and in an alloy it also counts how the atoms share the space.", "Our own script averages the atoms' charges, and gives any maximum of the density on a bond between two like atoms of a non-metal or metalloid to those atoms.", "The remaining notes are on the crystal's structure and ground state.", "In our tests on compounds of Rh, Ir, Pd, Pt or Au with oxygen or a halogen, the gap in r²SCAN was typically 30 to 50% narrower than HSE06's, which may itself be too wide."], "structure": {"cell": {"a": 5.242, "b": 5.599, "c": 10.892, "beta": 116.38}, "sites": [["Na", "4e", 0.2848, 0.0636, 0.7535], ["Cd", "2a", 0, 0, 0], ["Pd", "2d", 0.5, 0, 0.5], ["F", "4e", 0.0426, 0.091, 0.1958], ["F", "4e", 0.3308, 0.696, 0.0978], ["F", "4e", 0.4132, 0.2175, 0.0831]], "relaxed_in": "r²SCAN", "starting_structure": "a calculated one from the Alexandria database"}, "values": {"mean_charges_e": {"Na": 0.91, "Cd": 1.49, "Pd": 1.12, "F": -0.74}, "charges_of_unlike_sites_e": {"F1": -0.8, "F2": -0.71, "F3": -0.7}, "mean_basin_volumes_Å3": {"Na": 8.5, "Cd": 15.0, "Pd": 19.0, "F": 15.4}}, "ground_state": {"method": "r²SCAN", "program": "our DFT code", "energy_above_hull_meV_per_atom": 66, "magnetic_order": "none"}, "run_times": {"this_property": ["Our DFT code, r²SCAN single point with Bader charges (20 atoms, 144 k-points): 18 s on 16 vCPUs (Intel Xeon)."]}}